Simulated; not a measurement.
{"formula": "CuMn3O8", "space_group": "R-3m", "property": "relaxed structure and formation energy", "method": {"name": "r²SCAN+U+rVV10 (U = 3 eV on Cu and 1.7 eV on Mn)", "program": "dft", "known_error": "On oxides, oxysalts and halides of mono- and divalent Cu in our tests, each left out of the fit of its elements' energies, it missed measured formation enthalpies by 0.02 eV per atom on average. Its competing phases and elements may have used any of our builds. Put on one zero, their energies agreed within 0.13 meV per atom in nine of ten, but about one magnetic run in fifty ended in another state."}, "notes": ["A learned potential took the relaxation's first steps, and DFT finished it. No distortion of lower symmetry was looked for, except any that an order of spins or orbitals brings, so the crystal may be unstable against one.", "The hull is built from a list of measured and predicted phases of these elements, in the same method. Most of those were relaxed by a learned potential and then loosely by DFT, which in a few left the potential's cell as it was.", "The energies of the metals with a U, and of O₂, F₂ and Cl₂, each have a shift that is fitted to measured formation enthalpies.", "The states at the Fermi level are averaged over about 0.1 eV.", "A label such as O1 counts that element's sites, in the structure's order.", "The formation energy is relative to Cu's fitted energy, Mn's fitted energy and O₂'s fitted energy.", "r²SCAN+U+rVV10 can choose the wrong magnetic order, or give one to a crystal that really has none."], "caution": "Some of these results are doubtful; see the notes after them.", "values": {"formation_energy_eV_per_atom": -1.336, "energy_above_hull_meV_per_atom": 187, "band_gap_eV": 0.0, "states_at_fermi_level_per_eV_per_atom": 0.18, "unenhanced_sommerfeld_coefficient_mJ_per_K2_per_mol_of_atoms": 0.42, "density_g_per_cm3": 4.76, "volume_Å3_per_atom": 10.35, "magnetic_order": "ferrimagnetic", "kind_of_order_is_decided_in_this_method": false, "net_moment_μB_per_formula_unit": 8.0, "dimensions_of_bonding": 2, "is_polar": false, "nearest_neighbours_Å": {"Mn–O": 1.9, "Cu–O": 1.93}, "neighbours": {"Cu": "6 O at 1.93 Å [CuO₆ octahedron, angles 82 to 98°]", "Mn": "6 O (4 at 1.90 and 2 at 1.91 Å) [MnO₆ octahedron, angles 82 to 98°]", "O1": "3 Mn at 1.91 Å", "O2": "2 Mn at 1.90 Å and 1 Cu at 1.93 Å"}, "shortest_distances_of_other_pairs_Å": {"Cu–Mn": 2.86, "Mn–Mn": 2.86}, "lowest_mixture_of_other_formulas": [{"formula": "MnO2", "space_group": "P4_2/mnm", "share_of_atoms": 0.75, "formation_energy_eV_per_atom": -1.849, "structure_is_from": "the Materials Project"}, {"formula": "CuO", "space_group": "C2/c", "share_of_atoms": 0.167, "formation_energy_eV_per_atom": -0.818, "structure_is_from": "the Materials Project"}, {"formula": "O2", "share_of_atoms": 0.083}], "energy_above_that_mixture_meV_per_atom": 187}, "structure": {"cell": {"a": 5.73, "c": 13.105}, "sites": [["Cu", "3a", 0, 0, 0], ["Mn", "9e", 0.5, 0, 0], ["O", "6c", 0, 0, 0.2608], ["O", "18h", 0.1642, 0.8358, 0.5941]], "relaxed_in": "r²SCAN+U+rVV10 (U = 3 eV on Cu and 1.7 eV on Mn)", "before_relaxation": {"source": "a calculated one from the Alexandria database", "space_group": "R-3m", "cell": {"a": 5.853, "c": 14.647}, "sites": [["Cu", "3a", 0, 0, 0], ["Mn", "9e", 0.5, 0, 0], ["O", "6c", 0, 0, 0.2675], ["O", "18h", 0.1649, 0.8351, 0.6011]]}}, "notes_on_the_results": {"notes": ["Through its 6 O, Cu shares edges with 6 Mn. Through its 6 O, Mn shares edges with 2 Cu and 4 Mn.", "The strongest bonds, judged by their lengths, form layers, and the shortest contact between those is O–O at 2.96 Å.", "Another structure of this formula, one from the Materials Project in space group R-3m too but with its atoms arranged differently, lies 13 meV per atom above the crystal.", "The magnetic order is undecided, since the lowest states are too close to rank with confidence.", "The Cu ions lie on a symmetry axis and, by a rough count from the net moment, may have their d level partly filled, and no run started from a Jahn–Teller distortion that alternates from ion to ion. So r²SCAN+U+rVV10 could have missed a gap that needs such a distortion, or an order of the orbitals or charges.", "Occupations of the d shells' natural orbitals, out of 1 for each spin, with U = 3 eV on Cu and 1.7 eV on Mn: Cu, majority 0.99 × 3, 0.89 × 2 and minority 0.99 × 3, 0.65 × 2; Mn, majority 0.99 × 2, 0.98, 0.51 × 2 and minority 0.33, 0.32, 0.12, 0.11 × 2.", "The electrons with a U may settle in several states, and this is the lowest that a search found in this cell.", "It has no gap, as the valence and conduction bands overlap, by at least 0.35 eV.", "The crystal comes out as a metal with its U, which suits insulators: a U favours moments, and an order of charges or orbitals that would open a gap can be missed."]}, "run_times": {"relaxation_and_ground_state": ["The learned potential PET-OMat, first guess at the structure, which DFT may not use (12 atoms): 15 s on 4 vCPUs (Intel Xeon).", "r²SCAN+U+rVV10 single point, 14 runs (12 atoms, spin-polarised): from 11 s (50 k-points, light settings) to 22 s (6×6×6 k-mesh, light settings) on 4 vCPUs (AMD EPYC), summing to 4.1 min.", "r²SCAN+U+rVV10 single point, 13 runs (spin-polarised, light settings): from 9 s to 22 s (both of those: 24 atoms, 108 k-points) on 16 vCPUs (AMD EPYC), summing to 3.0 min.", "r²SCAN+U+rVV10 search for the lowest filling of the orbitals, 2 runs (12 atoms, spin-polarised, light settings): 15 s (3×3×3 k-mesh) and 22 s (16 k-points) on 4 vCPUs (AMD EPYC).", "r²SCAN+U+rVV10 single point, 5 runs (12 atoms): from 24 s (6×6×6 k-mesh, light settings) to 1.7 min (4×4×4 k-mesh, spin-polarised) on 4 vCPUs (AMD EPYC), summing to 6.0 min.", "r²SCAN+U+rVV10 relaxation, 9 runs (spin-polarised): from 18 s (12 atoms, 7×7×7 k-mesh, 6 steps) to 53 s (24 atoms, 392 k-points, 2 steps) on 16 vCPUs (AMD EPYC), summing to 4.9 min.", "r²SCAN+U+rVV10 single point with band energies, 5 runs (12 atoms, 784 k-points, spin-polarised): from 13 s (bands at 13 k-points) to 37 s (bands at 686 k-points) on 16 vCPUs (AMD EPYC), summing to 1.7 min.", "Together these used 3.3 vCPU-hours."]}}